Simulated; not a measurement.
{"formula": "MnC12N4H8Se2Cl2", "space_group": "P-1", "property": "dielectric response", "method": {"name": "r²SCAN+rVV10 finite displacements for the vibrations and the Born charges, by forces and Berry phases, and HSE06 perturbation theory for the electronic permittivity, at 0 K, in its magnetic order", "program": "dft", "known_error": "In our tests of this method on magnetic insulators in which HSE06 gave a value, most of them with a U, the electronic permittivity was typically 5% from the measured one (12 crystals, whose mean errors reached 10%), and the static one typically 7% (15, many measured at room temperature, whose mean errors reached 21%), but no tested crystal was molecular or hydrogen-bonded or was made of layers or chains."}, "notes": ["Perturbation theory here doesn't take r²SCAN with spin, so the electronic permittivity is HSE06's, on the same structure.", "Harmonic stretches of bonds to H lie several per cent above the real ones.", "Any group that turns in the real crystal, and would add to the static permittivity, is held here in one orientation.", "The indices and the reflectance, at normal incidence, hold well below the gap and above the vibrations, and the polarisability is by Clausius and Mossotti's relation. A single permittivity is a mean over directions, and the single index and the reflectance follow from the mean electronic permittivity. The principal indices are listed lowest first, and the birefringence is their spread.", "Tensors have x along a and y in the plane of a and b, and a Born tensor is that of the atom at its site's listed position, with a row for each direction of the field. An element's sites are numbered in the structure's order.", "The listed frequencies are harmonic, at Γ and transverse, with each degenerate set given once. Stability away from Γ wasn't calculated.", "The remaining notes are on the crystal's structure and ground state.", "Without a U, the gap in r²SCAN+rVV10 of a compound with moments on an open d shell can be several times too narrow.", "r²SCAN+rVV10 can choose the wrong magnetic order, or give one to a crystal that really has none."], "caution": "Some of these results are doubtful; see the notes after them.", "values": {"static_permittivity": 4.69, "electronic_permittivity": 3.4, "ionic_permittivity": 1.29, "refractive_index": 1.84, "principal_refractive_indices": [1.618, 1.849, 2.042], "birefringence": 0.423, "reflectance_below_the_gap": 0.088, "electronic_polarisability_Å3_per_formula_unit": 37.1, "static_permittivity_tensor": [[4.46, 0.56, -0.27], [0.56, 4.68, 0.4], [-0.27, 0.4, 4.93]], "electronic_permittivity_tensor": [[2.95, 0.56, -0.27], [0.56, 3.88, -0.04], [-0.27, -0.04, 3.38]], "born_charges_e": [{"site": "Mn", "mean": 2.39, "tensor": [[2.75, -0.15, -0.01], [-0.03, 1.88, 0.45], [-0.04, 0.35, 2.53]]}, {"site": "C1", "mean": -0.09, "tensor": [[-0.23, 0.01, 0.12], [-0.11, 0.07, 0.45], [0.03, 0.19, -0.09]]}, {"site": "C2", "mean": -0.08, "tensor": [[-0.07, 0.11, -0.08], [0.06, -0.19, -0.01], [-0.12, -0.11, 0.03]]}, {"site": "C3", "mean": -0.06, "tensor": [[-0.1, -0.06, -0.24], [0.11, -0.25, -0.33], [-0.14, -0.05, 0.17]]}, {"site": "C4", "mean": 0.03, "tensor": [[0.2, -0.18, -0.03], [0.14, 0.15, -0.48], [0.16, 0.18, -0.26]]}, {"site": "C5", "mean": 0.01, "tensor": [[-0.15, 0.05, -0.02], [0.03, 0.1, 0.1], [-0.06, 0.04, 0.09]]}, {"site": "C6", "mean": -0.04, "tensor": [[0.15, -0.02, 0.29], [-0.06, 0.16, 0.29], [0.09, -0.26, -0.42]]}, {"site": "N1", "mean": -0.7, "tensor": [[-0.64, 0.06, -0.02], [0.05, -0.49, -0.43], [0.1, -0.13, -0.98]]}, {"site": "N2", "mean": -0.47, "tensor": [[-0.42, 0.19, 0.26], [0.07, -0.03, 0.28], [0.01, -0.2, -0.97]]}, {"site": "H1", "mean": 0.08, "tensor": [[0.15, -0.05, 0.02], [-0.08, -0.07, -0.07], [0, -0.11, 0.15]]}, {"site": "H2", "mean": 0.19, "tensor": [[0.16, -0.07, -0.02], [-0.1, 0.24, 0.04], [0.03, 0.03, 0.17]]}, {"site": "H3", "mean": 0.14, "tensor": [[0.16, 0.01, 0.03], [-0.01, 0.19, 0.01], [0.08, 0.03, 0.07]]}, {"site": "H4", "mean": 0.12, "tensor": [[0.19, -0.02, 0.05], [0.02, 0.17, -0.02], [0.07, 0.05, -0.02]]}, {"site": "Se", "mean": 0.97, "tensor": [[0.73, 0.1, -0.27], [-0.02, 0.24, 0.03], [-0.13, 0.21, 1.95]]}, {"site": "Cl", "mean": -1.3, "tensor": [[-1.49, -0.07, -0.09], [-0.08, -1.23, -0.09], [-0.07, -0.04, -1.17]]}], "infrared_active_frequencies_cm-1": [45, 53, 60, 96, 111, 154, 169, 177, 194, 230, 256, 350, 390, 404, 497, 556, 569, 618, 736, 754, 782, 783, 825, 864, 919, 994, 1017, 1032, 1143, 1166, 1255, 1333, 1369, 1384, 1474, 1508, 1548, 1634, 3162, 3179, 3182, 3210], "permittivity_that_each_adds": [0.03, 0.04, 0.01, 0.01, 0.14, 0.08, 0.35, 0.33, 0.01, 0.12, 0.0, 0.07, 0.0, 0.02, 0.0, 0.0, 0.0, 0.0, 0.02, 0.03, 0.01, 0.0, 0.0, 0.0, 0.0, 0.0, 0.0, 0.0, 0.0, 0.0, 0.0, 0.0, 0.0, 0.0, 0.0, 0.0, 0.0, 0.0, 0.0, 0.0, 0.0, 0.0], "other_optical_frequencies_cm-1": [59, 68, 81, 108, 119, 131, 145, 149, 183, 210, 286, 364, 382, 396, 507, 553, 574, 618, 741, 779, 787, 795, 833, 889, 919, 969, 1005, 1021, 1150, 1178, 1257, 1337, 1370, 1385, 1471, 1510, 1546, 1634, 3160, 3178, 3185, 3211], "highest_polar_longitudinal_frequency_cm-1": 3210}, "structure": {"cell": {"a": 3.693, "b": 9.228, "c": 10.59, "alpha": 79.65, "beta": 82.22, "gamma": 82.74}, "sites": [["Mn", "1a", 0, 0, 0], ["C", "2i", 0.0635, 0.5066, 0.6842], ["C", "2i", 0.0593, 0.3545, 0.1363], ["C", "2i", 0.0739, 0.4803, 0.1858], ["C", "2i", 0.0934, 0.7675, 0.7821], ["C", "2i", 0.2078, 0.6217, 0.6015], ["C", "2i", 0.2217, 0.7556, 0.6482], ["N", "2i", 0.1335, 0.8967, 0.8161], ["N", "2i", 0.3535, 0.8744, 0.5759], ["H", "2i", 0.0519, 0.4023, 0.652], ["H", "2i", 0.1672, 0.3452, 0.0377], ["H", "2i", 0.195, 0.5737, 0.1255], ["H", "2i", 0.3136, 0.6145, 0.502], ["Se", "2i", 0.3326, 0.0133, 0.6742], ["Cl", "2i", 0.4911, 0.1687, 0.8959]], "relaxed_in": "r²SCAN+rVV10", "starting_structure": "a measured one from the Crystallography Open Database"}, "ground_state": {"method": "r²SCAN+rVV10", "program": "dft", "energy_above_hull_meV_per_atom": 302, "magnetic_order": "antiferromagnetic"}, "notes_on_the_results": {"notes": ["Of the 1.29 that the ions add to the mean permittivity, 0.35 comes from the vibration at 169 cm⁻¹ (kinetic energy 68% Cl and 24% Mn), 0.33 from that at 177 cm⁻¹ (50% Cl and 42% Mn) and 0.14 from that at 111 cm⁻¹ (36% Cl, 26% Se, 18% C and 12% Mn). The polar vibrations' mean frequency, weighted by what each adds and taken over inverse squares, is 145 cm⁻¹. That leaves out those under 53 cm⁻¹, which together add only 0.03.", "The lowest optical vibration's kinetic energy is 35% C, 23% Cl, 21% Mn and 10% N, and the highest one's 92% H.", "Where the gap without exact exchange is narrow or closed, as it is here, HSE06's electronic permittivity can be far off.", "The structure's symmetry forbids piezoelectricity.", "For comparison, the crystal was relaxed again and calculated wholly in PBEsol, with a U of 3.9 eV on Mn, without dispersion forces. Its volume there is 6.1% larger. Its gap on the k-mesh is then 1.89 eV. That gives a mean electronic permittivity of 3.45 and a static one of 4.88, with the lowest vibration at 33 cm⁻¹. That relaxation, and any run in PBEsol with phonons or Berry phases, count in this record's times, but not in its values."]}, "run_times": {"this_property": ["r²SCAN+rVV10 finite-difference Γ-point phonons with their ground state (58 atoms, 45 k-points, spin-polarised): 2.1 h on 16 vCPUs (Intel Xeon).", "r²SCAN+rVV10 single point with Berry-phase polarisation, 88 runs (58 atoms, 80 k-points, spin-polarised): 30 s to 4.6 min each on 16 vCPUs, summing to 3.3 h.", "HSE06 single point (58 atoms, 12 k-points, spin-polarised): 4.4 min on 16 vCPUs (Intel Xeon).", "HSE06 DFPT permittivity and Born charges with their ground state (58 atoms, 12 k-points, further k-points of its own for the field's response, spin-polarised): 23 min on 32 vCPUs (Intel Xeon).", "PBEsol+U single point (58 atoms, 18 k-points, spin-polarised): 13 s on 16 vCPUs (AMD EPYC).", "PBEsol+U relaxation, 3 runs (58 atoms, spin-polarised): from 24 s (18 k-points, 2 steps) to 60 s (18 k-points, 13 steps) on 16 vCPUs (AMD EPYC), summing to 2.3 min.", "PBEsol+U single point with band energies, 2 runs (58 atoms, 60 k-points, spin-polarised): 51 s (bands at 17 k-points) and 93 s (bands at 65 k-points) on 16 vCPUs (AMD EPYC).", "PBEsol+U DFPT Γ-point phonons, permittivity and Born charges with their ground state (58 atoms, 24 k-points, further k-points of its own for the field's response, spin-polarised): 4.1 min on 32 vCPUs (AMD EPYC).", "Together these used 103 vCPU-hours."]}}